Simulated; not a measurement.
{"formula": "LaRu4B4", "space_group": "P4_2/n", "property": "Mössbauer parameters", "of": {"nucleus": "99Ru"}, "method": {"name": "r²SCAN", "program": "dft", "known_error": "In our tests its isomer shifts missed 11 measured ones by 0.06 mm/s on average, of a range of 1.9."}, "notes": ["The parameters are for atoms at rest. Velocities are for the γ ray of 89.4 keV. The coupling is eQVzz, for the excited level's tabulated quadrupole moment Q of +231 mb (Stone, IAEA, INDC(NDS)-0833, 2021).", "The isomer shift is against Ru metal, from the density at the nucleus by a straight line that is fitted to the measured shifts of 11 sites. Four of those are complex ions, which we calculated in salts of our own choice. We haven't compared this nucleus's calculated couplings with measured ones."], "caution": "The crystal's structure or ground state is in some doubt; see the notes after the results.", "structure": {"origin_choice": 2, "cell": {"a": 7.563, "c": 3.988}, "sites": [["La", "2a", 0.25, 0.25, 0.25], ["Ru", "8g", 0.1063, 0.6427, 0.1424], ["B", "8g", 0.0375, 0.9157, 0.142]], "relaxed_in": "r²SCAN", "starting_structure": "a measured one from the Crystallography Open Database"}, "values": {"sites": {"Ru": {"isomer_shift_mm_per_s": -0.13, "quadrupole_coupling_mm_per_s": 0.52, "Vzz_1e21_V_per_m2": 6.77, "asymmetry": 0.54, "Vzz_axis": "at 32° to its shortest bond (to B)"}}}, "ground_state": {"method": "r²SCAN", "program": "dft", "energy_above_hull_meV_per_atom": 10, "magnetic_order": "none"}, "notes_on_the_results": {"notes": ["By Löwdin's projections, Ru's d orbitals hold 7.16 electrons, and dxy + dx²−y² − (dxz + dyz)/2 − dz² is −0.13, with z along the axis of Vzz. These counts move charge from anions to cations, so they compare only between sites with like neighbours, and to about 0.03 electron. A positive imbalance makes Vzz more positive, but uneven p orbitals, which aren't counted, often outweigh it.", "The remaining notes are on the crystal's structure and ground state.", "Learned potentials relaxed some other structures of this formula and put them higher, and DFT didn't calculate them, so one may still be lower."]}, "run_times": {"this_property": ["r²SCAN single point with electric field gradients, 2 runs (18 atoms): 8 s (400 k-points) and 14 s (792 k-points) on 16 vCPUs (AMD EPYC).", "r²SCAN single point (18 atoms, 400 k-points): 14 s on 16 vCPUs (AMD EPYC).", "Together these used 9.6 vCPU-minutes."]}}